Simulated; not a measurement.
{"property": "core-level binding energies and their shifts (XPS)", "surface": "hydroxylated wurtzite ZnO(0001), with 5.6 bridging OH per nm²", "species": "AlMe3 (trimethylaluminium), after a reaction on the surface. It is split into C2H6Al (bonded to the surface's O) and CH3 (bonded to the surface's Zn). Within the adsorbate 1 Al–C bond opened. Within the slab 5 Zn–O bonds opened.", "structure_from": "r²SCAN+rVV10 in our DFT code relaxed it, after a search with a learned potential. That search was for the whole adsorbate and met this product on the way, so other products may lie lower, and the barrier to it wasn't calculated. In that functional it lies at -3.37 eV from the clean slab and the free adsorbate.", "series": ["Core levels of the products of the adsorption of the methylaluminium chlorides on hydroxylated wurtzite ZnO(0001), with 5.6 bridging OH per nm², changing the number of Cl", "Core levels of the products of the adsorption of compounds of Al on hydroxylated wurtzite ZnO(0001), with 5.6 bridging OH per nm², changing the ligands", "Core levels of the products of the adsorption of the compounds MMe3 on hydroxylated wurtzite ZnO(0001), with 5.6 bridging OH per nm², changing the central atom M", "Core levels of the products of the adsorption of AlMe3 on hydroxylated (0001) faces of semiconductors, changing the compound", "Core levels of the products of the adsorption of AlMe3 on hydroxylated crystalline oxides, changing the oxide"], "slab": "The slab was cut from the bulk crystal, with 4 bilayers, of which the lowest 2 are held. It has one OH for every two top Zn, at places that were sought with the learned potential PET-MAD and ranked in r²SCAN+rVV10. Its back has H on half of the O, which fills its bands. Here its cell has 21 H, 54 O, 48 Zn, Al and 3 C in all, on 1.08 nm², which makes 0.92 of the added species per nm². The slab is undoped, so the field of the crystal's spontaneous polarisation isn't screened by carriers.", "definition": "A binding energy is the energy that takes one electron out of that atom's core shell, with the other electrons relaxed and the nuclei held, as in the main line of an X-ray photoelectron spectrum (XPS). It counts from the clean face's vacuum level, with the substrate's own lines held where they are on the clean face, as spectra are aligned in practice. A measured spectrum counts from the sample's Fermi level, and so lies several eV lower, so it's the distances between the lines here, the substrate's included, that compare with one. A shift is this line less the other, so that a positive one is a higher binding energy. Its initial-state part is the change in the depth of the shell's Kohn–Sham level without a hole, and its final-state part is the rest, which is negative where the hole is better screened. Satellites, multiplets and vibrations are left out.", "method": "Plane-wave PAW DFT in VASP 6.6.1, in r²SCAN, HSE06 and PBEsol, all on that one structure, with a cutoff of 450 eV, real-space projectors, Gaussian smearing of 0.05 eV, the Γ point, and the Coulomb kernel cut off across the vacuum. The PAW files are H, O, Zn, Al_GW and C. Each energy is the difference of two self-consistent total energies, with and without the hole (ΔSCF). The hole is spherical and has no spin, and the rest of the core is frozen. The runs have no spin. The electron leaves the slab. Our own classical correction turns the thin slab, with a hole in every cell, into a thick solid with one hole. It treats the hole as a charge in a layered dielectric (after Komsa and Pasquarello, Phys. Rev. Lett. 110, 095505, 2013), whose permittivity is the slab's own answer to a field in r²SCAN. With a hole the bands' fillings are held, with few or no empty bands, so VASP's warnings of too few bands and of their order are expected. The energy is minimised until a step gains under 3 meV, or for at most 16 steps (twice, if those still gain over 30), in PBEsol from the ground state's orbitals, and then in each other functional from the last one's. That aims at the state which grows out of the ground state, though where the hole pulls an empty level down, electrons can drift into it. Charges are Bader's, from critic2, and count the hole's own. They're only a rough guide to a shift, since a hole makes its atom's basin swell, and the border between two atoms of one element moves easily. So a species' gain of Bader electrons overstates what the hole draws from the slab, most of all where its atom is bonded to the surface. A bond here is a distance within about 0.4 Å of the sum of two covalent radii. For H that is 0.3 Å, so a line's fragment may be named without an H that bridges to the surface.", "scale": "The calculation gives only differences, so each functional is made to match one measured line of each element, which no shift depends on: Al 2p3/2 at 72.7 eV from the Fermi level in aluminium (as given by Preobrajenski et al., 2021), with HSE06 made to match r²SCAN on AlCl3 gas instead; C 1s at 290.84 eV in CH4 gas (as given by Wang and Chong, 2025); Zn 2p3/2 at 1021.8 eV from the Fermi level in zinc (as given by the X-Ray Data Booklet), with HSE06 made to match r²SCAN on ZnMe2 gas instead; O 1s at 539.9 eV in H2O gas (as given by Ozaki et al., 2016). ", "known_errors": "Our lab check was on OH, water and small molecules on oxides, half of them on TiO₂. r²SCAN missed 14 measured shifts between two lines of one element in one sample by 0.30 eV on average, or 11% of their mean size (HSE06 by 0.31 eV and PBEsol by 0.29 eV), and by 1.1 at most, and had the right sign in 14 of the 14 of 0.2 eV or more. It missed 4 distances between lines of unlike elements by 0.34 eV on average, or 0.16% (HSE06 by 0.26 eV and PBEsol by 0.53 eV), and by 0.5 at most. That met our own marks. It had no case like this one, with such a species on this sort of substrate, so these values' errors may be larger. The scale of Al and Zn is set in a metallic crystal, and carries over to other materials less well. On such scales r²SCAN's binding energies of gases were off from measurements by -0.1 to +0.1 eV for Sn, -1.2 to -0.3 eV for Ti, -1.1 to -0.3 eV for Cr, +0.3 to +0.4 eV for Fe and +0.2 to +0.9 eV for Co (at most 0.3%), and no other element was tested. A distance between such a line and another element's has that error too, and shifts between like compounds should be surer. On the molecules by which we chose the PAW files, r²SCAN's shifts differed on average from those of all-electron PySCF, whose whole core relaxes, by 0.15 eV for Al (6%; 6 molecules; 0.09 eV in the final-state part alone), 0.05 eV for C (1%; 10 molecules; 0.03 eV in the final-state part alone), 0.14 eV for Zn (6%; 3 molecules; 0.29 eV in the final-state part alone) and 0.03 eV for O (2%; 8 molecules; 0.05 eV in the final-state part alone). In tests on a few insulators and semiconductors, a line moved by 0.03 eV on average and 0.16 at most with the holes twice as far apart, at the same coverage (21 holes, in PBEsol); by 0.03 eV on average and 0.10 at most with a thicker slab (9 holes, in PBEsol); by 0.01 eV on average and 0.08 at most with a finer k-mesh (15 holes, in PBEsol); by 0.03 eV on average and 0.13 at most with a cutoff of 600 eV and exact projectors (9 holes, in r²SCAN). Between our thin slabs of one compound, the distance of the substrate's own lines from each other varies by up to about 0.4 eV (0.7 in SrTiO₃). No shift of a surface species from a free molecule was checked against measurements, and such a one also has the error of the face's vacuum level. The lines are for this coverage, and include the field of the species in the other cells. In three PBEsol tests outside metals, a quarter of the coverage moved a line by 0.14 to 0.37 eV, or 14 to 27% of the species' change to the vacuum level. A line also depends on its structure: bonds 0.02 Å shorter moved one molecule's Hf 4f by 0.22 eV.", "not_calculated": "The lines of 1 further sort of atom in or beside the species.", "substrate": {"about": "Its own lines are of a hole on one atom near the clean slab's middle, which is only 5 Å under its outermost atoms, moved by their initial-state shifts to the mean of that element's atoms there.", "doubt": "This polar slab has a field of its own, which tilted the inner levels by about 0.14 eV a bilayer in a PBEsol test of one ending. That lowers the top's lines against the substrate's own by roughly 0.2 eV, which isn't taken out, and can be most of a shift.", "binding_energy_eV": {"Zn 2p3/2": {"r²SCAN": 1024.07, "HSE06": 1024.06, "PBEsol": 1024.09}, "O 1s": {"r²SCAN": 533.28, "HSE06": 533.11, "PBEsol": 533.52}}, "standard_deviation_of_those_atoms'_levels_in_r²SCAN_eV": {"Zn": 0.13, "O": 0.07}, "electronic_permittivity_in_the_slab's_middle_in_r²SCAN": 4.7, "change_of_the_vacuum_level_from_the_clean_face's_in_r²SCAN_eV": 1.6}, "lines": [{"line": "Al 2p3/2", "atom": "Al1", "which_is": "Al in C2H6Al, bonded to 2 C, and to 2 O of the surface", "atoms_like_it_with_itself": 1, "bond_lengths_ang": {"C": [1.96, 2.02], "surface O": [1.79, 1.82]}, "height_over_the_clean_face's_outermost_heavy_atom_ang": 1.5, "binding_energy_eV": {"r²SCAN": 76.11, "HSE06": 76.0, "PBEsol": 76.05}, "shifts": [{"from": "free AlMe3's Al bonded to 3 C", "eV": {"r²SCAN": -3.23, "HSE06": -3.3, "PBEsol": -3.27}, "initial-state_part_in_r²SCAN_eV": -2.0, "final-state_part_in_r²SCAN_eV": -1.23}], "in_r²SCAN": {"bader_charge_without_and_with_the_hole_e": [2.38, 2.62], "species'_gain_of_bader_electrons_with_the_hole": 0.29, "correction_for_the_hole's_images_already_included_eV": 3.35}}, {"line": "C 1s", "atom": "C2", "which_is": "C in CH3, bonded to 3 H, and to Zn of the surface", "atoms_like_it_with_itself": 1, "bond_lengths_ang": {"H": [1.09, 1.1, 1.1], "surface Zn": [2.0]}, "height_over_the_clean_face's_outermost_heavy_atom_ang": 0.9, "binding_energy_eV": {"r²SCAN": 286.4, "HSE06": 286.33, "PBEsol": 286.56}, "shifts": [{"from": "free AlMe3's C bonded to 3 H and Al", "eV": {"r²SCAN": -3.05, "HSE06": -3.14, "PBEsol": -2.98}, "initial-state_part_in_r²SCAN_eV": -1.3, "final-state_part_in_r²SCAN_eV": -1.75}], "in_r²SCAN": {"bader_charge_without_and_with_the_hole_e": [-0.38, -1.18], "species'_gain_of_bader_electrons_with_the_hole": 0.35, "correction_for_the_hole's_images_already_included_eV": 3.16}}, {"line": "C 1s", "atom": "C3", "which_is": "C in C2H6Al, bonded to 3 H and Al", "atoms_like_it_with_itself": 1, "bond_lengths_ang": {"H": [1.09, 1.1, 1.1], "Al": [1.96]}, "height_over_the_clean_face's_outermost_heavy_atom_ang": 3.4, "binding_energy_eV": {"r²SCAN": 286.44, "HSE06": 286.42, "PBEsol": 286.58}, "shifts": [{"from": "free AlMe3's C bonded to 3 H and Al", "eV": {"r²SCAN": -3.02, "HSE06": -3.06, "PBEsol": -2.96}, "initial-state_part_in_r²SCAN_eV": -2.11, "final-state_part_in_r²SCAN_eV": -0.91}], "in_r²SCAN": {"bader_charge_without_and_with_the_hole_e": [-0.68, -1.34], "species'_gain_of_bader_electrons_with_the_hole": 0.15, "correction_for_the_hole's_images_already_included_eV": 3.69}}, {"line": "C 1s", "atom": "C4", "which_is": "C in C2H6Al, bonded to 3 H and Al", "atoms_like_it_with_itself": 1, "bond_lengths_ang": {"H": [1.1, 1.1, 1.1], "Al": [2.02]}, "height_over_the_clean_face's_outermost_heavy_atom_ang": 1.1, "binding_energy_eV": {"r²SCAN": 286.66, "HSE06": 286.68, "PBEsol": 286.73}, "shifts": [{"from": "free AlMe3's C bonded to 3 H and Al", "eV": {"r²SCAN": -2.79, "HSE06": -2.8, "PBEsol": -2.82}, "initial-state_part_in_r²SCAN_eV": -1.23, "final-state_part_in_r²SCAN_eV": -1.56}], "in_r²SCAN": {"bader_charge_without_and_with_the_hole_e": [-0.61, -1.33], "species'_gain_of_bader_electrons_with_the_hole": 0.16, "correction_for_the_hole's_images_already_included_eV": 3.21}}, {"line": "Zn 2p3/2", "atom": "Zn5", "which_is": "surface Zn bonded to 3 O, and to C of the species", "atoms_like_it_with_itself": 1, "bond_lengths_ang": {"O": [2.02, 2.03, 2.05], "species C": [2.0]}, "height_over_the_clean_face's_outermost_heavy_atom_ang": -1.0, "binding_energy_eV": {"r²SCAN": 1023.76, "HSE06": 1023.72, "PBEsol": 1023.8}, "shifts": [{"from": "the substrate's own line", "eV": {"r²SCAN": -0.31, "HSE06": -0.34, "PBEsol": -0.29}, "initial-state_part_in_r²SCAN_eV": -0.11, "final-state_part_in_r²SCAN_eV": -0.2}], "in_r²SCAN": {"bader_charge_without_and_with_the_hole_e": [1.1, 1.68], "correction_for_the_hole's_images_already_included_eV": 2.95}}, {"line": "O 1s", "atom": "O6", "which_is": "surface O bonded to H and Zn, and to Al of the species", "atoms_like_it_with_itself": 1, "bond_lengths_ang": {"H": [0.99], "Zn": [1.98], "species Al": [1.79]}, "hydrogen_bonds": ["donated to O, 1.72 Å from the H"], "height_over_the_clean_face's_outermost_heavy_atom_ang": 0.7, "binding_energy_eV": {"r²SCAN": 534.52, "HSE06": 534.41, "PBEsol": 534.58}, "shifts": [{"from": "the substrate's own line", "eV": {"r²SCAN": 1.25, "HSE06": 1.3, "PBEsol": 1.05}, "initial-state_part_in_r²SCAN_eV": -0.14, "final-state_part_in_r²SCAN_eV": 1.39}], "in_r²SCAN": {"bader_charge_without_and_with_the_hole_e": [-1.46, -0.91], "correction_for_the_hole's_images_already_included_eV": 3.15}}, {"line": "O 1s", "atom": "O7", "which_is": "surface O bonded to H and Zn, and to Al of the species", "atoms_like_it_with_itself": 1, "bond_lengths_ang": {"H": [0.96], "Zn": [1.99], "species Al": [1.82]}, "height_over_the_clean_face's_outermost_heavy_atom_ang": 0.7, "binding_energy_eV": {"r²SCAN": 535.24, "HSE06": 535.13, "PBEsol": 535.25}, "shifts": [{"from": "the substrate's own line", "eV": {"r²SCAN": 1.96, "HSE06": 2.02, "PBEsol": 1.72}, "initial-state_part_in_r²SCAN_eV": 0.42, "final-state_part_in_r²SCAN_eV": 1.54}], "in_r²SCAN": {"bader_charge_without_and_with_the_hole_e": [-1.44, -0.88], "correction_for_the_hole's_images_already_included_eV": 3.16}}, {"line": "Zn 2p3/2", "atom": "Zn8", "which_is": "surface Zn bonded to 4 O", "atoms_like_it_with_itself": 3, "bond_lengths_ang": {"O": [1.97, 1.97, 1.98, 1.99]}, "height_over_the_clean_face's_outermost_heavy_atom_ang": -1.3, "binding_energy_eV": {"r²SCAN": 1024.39, "HSE06": 1024.43, "PBEsol": 1024.37}, "shifts": [{"from": "the substrate's own line", "eV": {"r²SCAN": 0.32, "HSE06": 0.37, "PBEsol": 0.28}, "initial-state_part_in_r²SCAN_eV": 0.1, "final-state_part_in_r²SCAN_eV": 0.22}], "in_r²SCAN": {"bader_charge_without_and_with_the_hole_e": [1.29, 1.88], "range_of_the_like_atoms'_initial-state_shifts_from_this_one_eV": [-0.13, 0.32], "correction_for_the_hole's_images_already_included_eV": 2.92}}, {"line": "Zn 2p3/2", "atom": "Zn9", "which_is": "surface Zn bonded to 3 O", "atoms_like_it_with_itself": 1, "bond_lengths_ang": {"O": [1.91, 1.92, 1.93]}, "height_over_the_clean_face's_outermost_heavy_atom_ang": -1.5, "binding_energy_eV": {"r²SCAN": 1024.71, "HSE06": 1024.74, "PBEsol": 1024.66}, "shifts": [{"from": "the substrate's own line", "eV": {"r²SCAN": 0.64, "HSE06": 0.68, "PBEsol": 0.57}, "initial-state_part_in_r²SCAN_eV": 0.59, "final-state_part_in_r²SCAN_eV": 0.05}], "in_r²SCAN": {"bader_charge_without_and_with_the_hole_e": [1.25, 1.83], "correction_for_the_hole's_images_already_included_eV": 2.92}}], "agreement_of_the_functionals": {"shifts_whose_sign_they_agree_on": 9, "shifts_whose_sign_they_disagree_on": 0, "their_mean_span": "0.13 eV, or 7% of the shifts' mean size"}, "clean_face's_top_atoms'_binding_energies_in_r²SCAN_eV": ["O bonded to H and 3 Zn, 0.0 Å deep: 534.63", "Zn bonded to 5 O, 1.1 Å deep: 1024.53", "Zn bonded to 4 O, 1.4 Å deep: 1024.38", "O bonded to 4 Zn, 1.7 Å deep: 533.29", "O bonded to 4 Zn, 2.1 Å deep: 533.06"], "structure": {"about": "In Å, with z along the outward normal. The atoms with lines are numbered, and the rest of the species and the slab's nearest atoms follow.", "cell_ang": [[11.174, 0.0, 0.0], [-5.587, 9.677, 0.0], [0.0, 0.0, 25.0]], "atoms": ["Al1 0.00 0.00 0.00", "C2 -1.84 -3.63 -0.58", "C3 0.38 -0.11 1.92", "C4 -1.96 0.19 -0.43", "Zn5 -1.95 -3.32 -2.55", "O6 0.88 1.32 -0.84", "O7 0.66 -1.48 -0.84", "Zn8 0.86 -1.73 -2.80", "Zn9 -1.94 -0.09 -3.03", "H -0.84 -3.96 -0.26", "H -2.52 -4.44 -0.30", "H -2.11 -2.76 0.02", "H -2.54 0.21 0.50", "H -2.43 -0.64 -0.98", "H -2.22 1.14 -0.93", "H -0.10 -0.97 2.39", "H 1.45 -0.19 2.13", "H 0.03 0.78 2.46", "H 0.22 -2.27 -0.51", "H 0.43 2.19 -0.72", "O -3.83 -0.12 -3.36", "O -1.00 -1.72 -3.43", "O -0.91 1.48 -3.46", "O 1.89 -0.14 -3.37", "O 1.80 -3.42 -3.23", "Zn 0.98 1.51 -2.80", "O -3.82 -3.30 -3.31", "O -0.99 -4.79 -3.56", "H -0.26 -6.34 -0.62", "O -0.44 3.55 -1.33", "Zn -1.75 3.15 -2.83", "O -0.16 -6.46 -1.57", "Zn -3.79 -0.12 -5.33", "O -1.93 -0.10 -6.04", "Zn -1.00 -1.74 -5.40", "Zn -0.96 1.51 -5.44", "Zn 1.82 -3.36 -5.28", "Zn -1.81 -6.43 -2.88", "O 0.90 -1.74 -5.97", "Zn 1.85 -0.12 -5.36", "Zn -4.87 1.49 -2.65", "Zn -4.91 -1.72 -2.67"]}, "run_times": ["the ground state of a slab in VASP, in PBEsol and then r²SCAN and then HSE06, with its answer to a field (127 atoms): 2,232 s on 16 vCPUs (AMD EPYC).", "a core hole of a slab in VASP, in PBEsol and then r²SCAN and then HSE06, 9 runs (127 atoms): 1,010 to 3,026 s each on 16 vCPUs (AMD EPYC, Intel Xeon)."]}